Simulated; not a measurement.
{"formula": "Tl6BrCl5", "space_group": "C2/m", "property": "relaxed structure and formation energy", "method": {"name": "r²SCAN+rVV10", "program": "our DFT code"}, "notes": ["A learned potential took the relaxation's first steps, and DFT finished it. No distortion of lower symmetry was looked for, except any that an order of spins or orbitals brings, so the crystal may be unstable against one.", "The values with spin–orbit coupling rest on a further run, with no atom moved. All the others leave it out. In our tests on six compounds, our DFT code and VASP differed by 0.01 eV per atom on average in the coupling's effect on the formation energy.", "The hull is built from a list of measured and predicted phases of these elements, in the same method. Most of those were relaxed by a learned potential and then loosely by DFT, which in a few left the potential's cell as it was.", "Without spin–orbit coupling, which lowers free atoms of Tl, Pb, Bi and Po, the cohesive energy is too high.", "A label such as Tl1 counts that element's sites, in the structure's order.", "The formation energy is relative to hcp Tl, solid Br₂ and Cl₂ molecules.", "Our list of phases has no other structure of this formula, so none was compared.", "Without spin–orbit coupling, the gap in r²SCAN+rVV10 of a halide of Tl or Pb is typically about 10% too narrow.", "With spin–orbit coupling a gap in r²SCAN+rVV10 is usually too narrow, so it needn't be nearer the real one than the gap without."], "structure": {"cell": {"a": 7.804, "b": 13.665, "c": 7.838, "beta": 109.86}, "sites": [["Tl", "4i", 0.2609, 0, 0.7507], ["Tl", "8j", 0.2425, 0.3292, 0.7432], ["Br", "2a", 0, 0, 0], ["Cl", "2d", 0, 0.5, 0.5], ["Cl", "4g", 0, 0.3278, 0], ["Cl", "4h", 0, 0.1583, 0.5]], "relaxed_in": "r²SCAN+rVV10", "before_relaxation": {"source": "a calculated one from the Alexandria database", "space_group": "C2/m", "cell": {"a": 8.015, "b": 13.891, "c": 8.016, "beta": 109.52}, "sites": [["Tl", "4i", 0.2561, 0, 0.7462], ["Tl", "8j", 0.2447, 0.3297, 0.7465], ["Br", "2a", 0, 0, 0], ["Cl", "2d", 0, 0.5, 0.5], ["Cl", "4g", 0, 0.3316, 0], ["Cl", "4h", 0, 0.1634, 0.5]]}}, "values": {"formation_energy_eV_per_atom": -1.132, "energy_above_hull_meV_per_atom": 39, "cohesive_energy_eV_per_atom": 2.98, "band_gap_eV": 2.45, "gap_is_direct": true, "least_direct_gap_eV": 2.45, "density_g_per_cm3": 6.27, "volume_Å3_per_atom": 32.76, "magnetic_order": "none", "formation_energy_with_spin_orbit_eV_per_atom": -1.044, "band_gap_with_spin_orbit_eV": 2.23, "least_direct_gap_with_spin_orbit_eV": 2.23, "dimensions_of_bonding": 3, "is_polar": false, "nearest_neighbours_Å": {"Tl–Cl": 3.14, "Tl–Br": 3.27}, "neighbours": {"Tl1": "5 Cl (1 at 3.14, 2 at 3.16 and 2 at 3.22 Å) and 1 Br at 3.27 Å [TlCl₅Br octahedron, angles 87 to 94°]", "Tl2": "5 Cl (1 at 3.15, 3 at 3.20 and 1 at 3.21 Å) and 1 Br at 3.28 Å [TlCl₅Br octahedron, angles 87 to 94°]", "Br": "6 Tl (2 at 3.27 and 4 at 3.28 Å)", "Cl1": "6 Tl (2 at 3.14 and 4 at 3.20 Å)", "Cl2": "6 Tl (2 at 3.15, 2 at 3.20 and 2 at 3.22 Å)", "Cl3": "6 Tl (2 at 3.16, 2 at 3.20 and 2 at 3.21 Å)"}, "lowest_mixture_of_other_formulas": [{"formula": "TlCl", "space_group": "Pm-3m", "share_of_atoms": 0.833, "formation_energy_eV_per_atom": -1.214, "structure_is_from": "the Materials Project"}, {"formula": "TlBr", "space_group": "Pm-3m", "share_of_atoms": 0.167, "formation_energy_eV_per_atom": -0.954, "structure_is_from": "the Materials Project"}], "energy_above_that_mixture_meV_per_atom": 39}, "notes_on_the_results": {"notes": ["Through its 1 Br and 5 Cl, each Tl shares edges with 12 Tl, and corners with 6 Tl (Tl–Cl/Br–Tl 174 to 180°).", "The relaxed crystal is itself among the listed phases, one from Alexandria.", "No moments survive from a start with parallel spins.", "The band gap is direct, at Γ. The valence bands are as high at the zone-boundary point k = (0, 1, 0), to within 0.01 eV. Here k is in the reciprocal axes of the conventional cell."], "on_the_method": {"known_error": "On compounds with a large volume per atom in our tests, it missed measured formation enthalpies by 0.06 eV per atom and volumes by 1.7% on average. Its competing phases and elements may have used any of our builds. Put on one zero, their energies agreed within 0.13 meV per atom in nine of ten, but about one magnetic run in fifty ended in another state."}}, "run_times": {"relaxation_and_ground_state": ["The learned potential PET-MAD, first guess at the structure, which DFT may not use (12 atoms): 12 s on 4 vCPUs (AMD EPYC).", "Our DFT code, r²SCAN+rVV10 single point, 2 runs (12 atoms, 3×3×3 k-mesh): 7 s and 24 s (spin-polarised) on 4 vCPUs (Intel Xeon).", "Our DFT code, r²SCAN+rVV10 relaxation, 2 runs (12 atoms): 7 s (108 k-points, 2 steps) and 10 s (3×3×3 k-mesh, 7 steps) on 16 vCPUs (AMD EPYC).", "Our DFT code, r²SCAN+rVV10 single point with band energies, 2 runs (12 atoms, 3×3×3 k-mesh): 9 s (bands at 44 k-points) and 11 s (bands at 80 k-points) on 16 vCPUs (AMD EPYC).", "Our DFT code, r²SCAN+rVV10 single point with band energies (12 atoms, 3×3×3 k-mesh, bands at 15 k-points): 11 s on 4 vCPUs (Intel Xeon).", "Our DFT code, r²SCAN+rVV10+SOC single point with band energies, 2 runs (12 atoms, 3×3×3 k-mesh): 10 s (bands at 8 k-points) and 13 s (with a search for the band edges over many further k-points) on 16 vCPUs (Intel Xeon).", "Together these used 20 vCPU-minutes."]}}